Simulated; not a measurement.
{"formula": "CaF2", "space_group": "Fm-3m", "property": "the electronic and static permittivities, Born charges and optical vibrations at Γ", "method": {"name": "the dielectric response, starting from the crystal as relaxed in r²SCAN", "program": "our DFT code", "run_in": "r²SCAN", "as_run": ["Our DFT code calculated the response to a field and the vibrations at Γ by perturbation theory in r²SCAN, for the relaxed crystal."], "by_quantity": ["birefringence: r²SCAN, of the electrons alone, at long wavelengths; in size", "refractive index: r²SCAN, of the electrons alone, at long wavelengths"], "in_general": "Perturbation theory gives the electronic permittivity and, except in most magnets, the Born charges. Where it can't take the ground state's functional, another stands in. Harmonic vibrations give the ions' part. Against measurements, r²SCAN's electronic permittivity was typically 5% off (HSE06's 2%), at worst 31% high or 66% low, and the top frequency 3%. Across 120 crystals, r²SCAN's static permittivity was typically 4% off below 20, and 21% above. Our DFT code gives the electrons' response and force constants. A repeat uses VASP. Our own scripts take slopes where runs give only forces or Berry phases, impose symmetry and sum rules, find the modes, and apply Gonze and Lee's formulas."}, "notes": ["Our DFT code calculated the response to a field and the vibrations at Γ by perturbation theory in r²SCAN, for the relaxed crystal."], "values": {"electronic_permittivity": 2.19, "static_permittivity": 7.2, "refractive_index": 1.48, "birefringence": 0, "lowest_optical_vibration_at_Γ_in_cm⁻¹": 262, "highest_vibration_at_Γ_without_the_longitudinal_shift_in_cm⁻¹": 328, "highest_vibration_at_Γ_with_the_longitudinal_shift_in_cm⁻¹": 476}, "structure": {"cell": {"a": 5.439}, "sites": [["Ca", "4a", 0, 0, 0], ["F", "8c", 0.25, 0.25, 0.25]], "relaxed_in": "r²SCAN", "starting_structure": "a measured one from the Crystallography Open Database"}, "notes_on_the_results": {"notes": ["Electronic permittivity ε∞, with the ions held: 2.19. Well below the gap and above the vibrations, the mean gives a refractive index of 1.480.", "Born charges in e, as means over directions: Ca +2.35, F −1.17.", "Static permittivity, with the ions free and the cell held: 7.21. The ions' part comes from the vibration at 262 cm⁻¹, whose kinetic energy is 51% F and 49% Ca.", "Optical vibrations at Γ, without the longitudinal shift, in cm⁻¹: 262* (×3), 328 (×3). Those marked * are infrared-active. The lowest one's kinetic energy is 51% F and 49% Ca, and the highest one's 100% F. With the field that a long polar wave brings, the highest frequency in any direction is 476 cm⁻¹, and that vibration's kinetic energy is 51% F and 49% Ca."]}, "run_times": {"this_calculation": ["Our DFT code, r²SCAN DFPT Γ-point phonons, permittivity and Born charges with their ground state (3 atoms, 6×6×6 k-mesh): 9 s on 4 vCPUs (Intel Xeon)."]}}